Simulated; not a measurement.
{"formula": "Sr2SeF2", "space_group": "I4/mmm", "property": "band gap under pressure", "method": {"name": "r²SCAN, from cells of slightly less and more volume with the shape and atoms relaxed, at 0 K", "program": "dft", "known_error": "In our tests of r²SCAN on nine mostly stiff crystals without moments, the gap's dE/d ln V was on average 1.0 eV from the measured one and its dE/dP 7 meV per GPa, though a soft crystal's error per GPa can be many times that."}, "notes": ["The remaining notes are on the crystal's structure and ground state.", "The gap in r²SCAN is typically 20 to 30% too narrow, by our tests."], "structure": {"cell": {"a": 3.986, "c": 12.967}, "sites": [["Sr", "4e", 0, 0, 0.3611], ["Se", "2a", 0, 0, 0], ["F", "4d", 0, 0.5, 0.25]], "relaxed_in": "r²SCAN", "starting_structure": "a calculated one from the Alexandria database"}, "values": {"gap_slope_with_pressure_meV_per_GPa": 38.1, "gap_slope_with_log_volume_eV": -2.1, "least_direct_gap_slope_with_log_volume_eV": -1.7, "hydrostatic_bulk_modulus_GPa": 55.2}, "ground_state": {"method": "r²SCAN", "program": "dft", "energy_above_hull_meV_per_atom": 49, "band_gap_eV": 3.59, "magnetic_order": "none"}, "notes_on_the_results": {"notes": ["With 2% less and more volume (steps of 0.02 in ln V), and the shape and atoms relaxed, the pressure changes by +1.15 and −1.06 GPa, which is a bulk modulus of 55.2 GPa. Each 1% of volume changes a by 0.33% and c by 0.34%.", "The r²SCAN gap changes by +41 meV when squeezed and by −43 meV when stretched, so dE/d ln V is −2.10 eV and dE/dP is 38.1 meV per GPa.", "The least direct gap changes by +33 meV when squeezed and by −35 meV when stretched, so its dE/d ln V is −1.70 eV and its dE/dP is 30.8 meV per GPa."]}, "run_times": {"this_property": ["r²SCAN relaxation in a fixed cell, 5 runs (5 atoms, 400 k-points): from 5 s (1 step) to 13 s (2 steps) on 4 vCPUs (Intel Xeon), summing to 42 s.", "r²SCAN single point with band energies, 3 runs (5 atoms, 100 k-points): from 4 s to 5 s (both of those: bands at 40 k-points) on 4 vCPUs (Intel Xeon), summing to 14 s.", "Together these used 3.7 vCPU-minutes."]}}